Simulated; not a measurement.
{"material": "amorphous Si₆₀B₂₂Al₁₈ oxide", "nominal_atomic_percent": {"Al": 6.43, "B": 7.86, "O": 64.29, "Si": 21.43}, "how_its_cells_were_made": "The learned potential PET-MAD-S 1.6 cooled 6 melts of about 98 atoms (starting temperature 4300 to 4500 K) at 120 K/ps, with its pressure corrected to DFT's, to 45% of their starting temperature, and then to 300 K in a few ps. VASP, in r²SCAN+rVV10 without spin, then relaxed each glass's atoms and volume at 0 K. Springs kept the hot anions from pairing. So fast a quench leaves more disorder than a real glass has, and the composition may really crystallise or unmix.", "cell": "Number 6 of 6. One cell's values scatter about the glass's.", "atoms_in_the_cell": {"Al": 7, "B": 7, "O": 63, "Si": 21}, "structure": {"method": "A learned potential's quench, last relaxed in r²SCAN+rVV10 by our DFT code.", "cubic_cell_side_angstrom": 11.047, "positions_angstrom": {"Al": [[1.34, 1.98, 9.65], [3.27, 5.53, 4.06], [4.16, 7.69, 5.57], [3.39, 10.35, 5.25], [1.65, 8.13, 7.22], [5.84, 0.38, 8.66], [2.04, 11.01, 2.65]], "B": [[0.1, 10.16, 9.15], [0.41, 8.45, 10.75], [1.58, 10.53, 0.03], [8.77, 0.45, 9.02], [3.62, 6.73, 8.82], [0.96, 6.41, 0.92], [6.51, 7.24, 7.46]], "O": [[5.46, 0.82, 1.66], [3.4, 7.29, 3.86], [0.91, 0.04, 9.93], [10.67, 9.04, 9.8], [7.49, 9.26, 4.94], [2.48, 7.38, 8.49], [2.77, 8.8, 6.03], [8.65, 3.57, 9.41], [10.61, 4.41, 5.31], [4.03, 4.96, 2.66], [9.64, 8.35, 3.58], [5.49, 1.25, 10.09], [9.8, 3.21, 0.66], [8.4, 6.13, 2.9], [6.32, 9.3, 2.62], [5.66, 4.38, 6.53], [2.91, 0.65, 6.17], [3.57, 0.26, 3.56], [9.37, 6.56, 5.39], [9.38, 10.85, 3.96], [4.82, 2.62, 3.45], [5.06, 1.29, 7.41], [0.25, 3.48, 2.67], [0.76, 9.69, 7.76], [0.64, 6.89, 6.5], [10.93, 6.03, 3.35], [4.87, 3.18, 0.83], [1.89, 4.61, 4.37], [4.84, 9.31, 4.88], [6.85, 7.77, 8.68], [4.03, 8.52, 1.61], [9.78, 9.33, 6.1], [3.9, 5.45, 8.34], [7.96, 4.19, 5.28], [0.77, 5.09, 0.76], [9.14, 1.12, 10.14], [6.17, 8.71, 0.04], [9.33, 2.75, 7.0], [1.96, 9.32, 3.1], [7.33, 2.41, 0.49], [6.3, 6.05, 4.48], [10.01, 10.9, 8.39], [1.92, 6.9, 1.77], [6.07, 6.85, 1.93], [7.63, 0.27, 8.42], [1.47, 9.17, 0.2], [0.73, 0.81, 3.41], [0.13, 2.92, 8.82], [6.09, 0.38, 4.17], [2.67, 1.66, 8.65], [5.2, 9.82, 8.86], [3.71, 5.84, 5.77], [6.56, 4.34, 2.48], [9.64, 2.25, 4.4], [10.04, 5.14, 7.71], [5.37, 7.57, 6.82], [2.18, 0.22, 0.94], [0.15, 7.21, 0.14], [3.36, 3.29, 6.77], [10.97, 0.58, 5.92], [7.36, 6.28, 6.94], [1.28, 2.6, 0.23], [4.49, 7.31, 9.7]], "Si": [[4.99, 1.05, 3.18], [6.21, 9.81, 4.14], [10.52, 0.88, 4.35], [5.78, 1.88, 0.43], [5.03, 3.79, 2.32], [10.47, 5.89, 6.37], [10.61, 10.43, 6.89], [6.82, 5.24, 5.83], [8.69, 2.6, 10.73], [2.78, 8.05, 2.52], [6.81, 5.85, 2.93], [4.12, 4.7, 6.92], [0.3, 3.56, 1.02], [9.85, 3.61, 8.31], [5.64, 8.46, 9.55], [5.64, 8.35, 1.5], [9.57, 6.77, 3.78], [0.45, 4.58, 3.8], [9.06, 9.43, 4.63], [9.27, 3.32, 5.52], [3.51, 1.71, 7.27]]}}, "density": {"method": "The volume that VASP's r²SCAN+rVV10 gave after the learned potential's quench.", "known_error": "It was 4% from the measured density (root mean square) in 45 oxide glasses and dense films.", "g_per_cm3": 2.29}, "thermal_conductivity": {"method": "Calculated by the harmonic theory of Allen and Feldman, in r²SCAN+rVV10 without spin, by our plane-wave PAW DFT code. That relaxed the cell's atoms again at its volume, to 0.003 eV/Å, and found its force constants by perturbation theory, at 500 eV and Γ. They were interpolated to 4×4×4 wavevectors, with the long-ranged forces of the Born charges. A mode's diffusivity sums its couplings to the others by the heat flux, and we gave that sum's delta function a Gaussian's standard deviation of 1.6 meV, which is four spacings of the lower half of the modes. The modes have Bose–Einstein statistics, and the structure is frozen at every temperature. Anharmonicity, the long free paths of sound waves, any electrons' heat and a film's interfaces are left out.", "known_error": "It usually reads low, and it failed its check on films. For about 55 bulk oxide glasses at room temperature, it gave a median 0.8 of the measured value, and 0.65 to 1.1 for eight in ten. About a quarter of those were measured as diffusivities, which we multiplied by our own heat capacities. For 19 oxide and nitride films the median was 0.8 too, but that range was 0.5 to 1.6, and it predicted the changes between one laboratory's films no better than assuming none. In–Zn and In–Ga–Zn oxides read 0.45 to 0.75, and no oxide of Hf or Zr could be checked. Other temperatures are nearly unchecked, and the cold values can be much lower still, as Si₃N₄'s was at 100 K.", "at_300_k_w_per_m_k": 0.883, "along_x_y_and_z_at_300_k_w_per_m_k": [0.803, 0.979, 0.867], "by_temperature_w_per_m_k": {"100 K": 0.428, "150 K": 0.602, "200 K": 0.726, "250 K": 0.816, "300 K": 0.883, "400 K": 0.975, "500 K": 1.03, "600 K": 1.07}}, "dielectric_response": {"method": "Perturbation theory in r²SCAN+rVV10 by our DFT code, on a shifted 2×2×2 mesh, with the ions' part from the harmonic modes at Γ. One soft mode can dominate that part in a cell.", "known_error": "These weren't themselves checked against measurements. In 356 oxide cells both constants were a median 2% above those of a method in VASP, whose static constant erred by about 25% against measured oxides. That one was 1.6 to 1.8 times too high for five of nine films with much La or Zr, and only 0.4 to 0.6 of the four highest measured constants, those of Nb₂O₅, SrTa₂O₆, LaLuO₃ and a bismuth borate.", "electronic_dielectric_constant": 2.24, "static_dielectric_constant": 4.37, "mean_born_charges_e": {"Al": 2.74, "B": 2.23, "O": -1.61, "Si": 3.16}}, "run_times": ["r²SCAN+rVV10 relaxation, perturbation theory with a field and Allen–Feldman sums in our DFT code (98 atoms): 433 s on 16 vCPUs (AMD EPYC)."]}